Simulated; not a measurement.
{"formula": "MnFePtGa", "space_group": "Imm2", "property": "relaxed structure and formation energy", "method": {"name": "r²SCAN", "program": "dft", "known_error": "On magnetic metals in our tests, it missed measured formation enthalpies by 0.08 eV per atom and volumes by 2% on average. Its competing phases and elements may have used any of our builds. Put on one zero, their energies agreed within 0.13 meV per atom in nine of ten, but about one magnetic run in fifty ended in another state."}, "notes": ["A learned potential took the relaxation's first steps, and DFT finished it. No distortion of lower symmetry was looked for, except any that an order of spins or orbitals brings, so the crystal may be unstable against one.", "The values with spin–orbit coupling rest on a further run, with no atom moved and the spins started along c. All the others leave it out.", "The hull is built from a list of measured and predicted phases of these elements, in the same method. Most of those were relaxed by a learned potential and then loosely by DFT, which in a few left the potential's cell as it was.", "In our tests the cohesive energies of 22 transition metals missed by 0.4 eV per atom on average, and a compound carries its elements' errors in proportion.", "The states at the Fermi level are averaged over about 0.1 eV.", "Our list of phases has no other structure of this formula, so none was compared.", "r²SCAN puts the magnetic metals Cr, Fe and Co too low in energy beside many of their compounds, so one that has been made can seem unstable, most of all where that element is among its competing phases. In our tests, the formation energies of CoSb, Co₂P, Zr₂Co, HfCo₂, FeGe, FeSi and Cr₃Si lay about 0.1 to 0.2 eV per atom above measured ones, but those of Pt's alloys with Cr or Fe (CrPt₃, FePt, FePt₃ and Fe₃Pt) lay about as far below.", "r²SCAN can give a metal moments that are too large, or that the real one lacks, and can choose the wrong order."], "structure": {"cell": {"a": 4.003, "b": 4.025, "c": 6.929}, "sites": [["Mn", "2a", 0, 0, 0], ["Fe", "2b", 0, 0.5, 0.2508], ["Pt", "2b", 0, 0.5, 0.7502], ["Ga", "2a", 0, 0, 0.504]], "relaxed_in": "r²SCAN", "before_relaxation": {"source": "a calculated one from the Open Quantum Materials Database", "space_group": "F-43m", "cell": {"a": 5.973}, "sites": [["Mn", "4a", 0, 0, 0], ["Fe", "4c", 0.25, 0.25, 0.25], ["Pt", "4d", 0.75, 0.75, 0.75], ["Ga", "4b", 0.5, 0.5, 0.5]]}}, "values": {"formation_energy_eV_per_atom": -0.369, "energy_above_hull_meV_per_atom": 128, "cohesive_energy_eV_per_atom": 4.47, "band_gap_eV": 0.0, "states_at_fermi_level_per_eV_per_atom": 0.37, "unenhanced_sommerfeld_coefficient_mJ_per_K2_per_mol_of_atoms": 0.86, "density_g_per_cm3": 11.17, "volume_Å3_per_atom": 13.95, "magnetic_order": "antiferromagnetic", "kind_of_order_is_decided_in_this_method": true, "net_moment_μB_per_formula_unit": 0.0, "formation_energy_with_spin_orbit_eV_per_atom": -0.361, "band_gap_with_spin_orbit_eV": 0.0, "states_at_fermi_level_with_spin_orbit_per_eV_per_atom": 0.36, "dimensions_of_bonding": 3, "is_polar": false, "nearest_neighbours_Å": {"Fe–Ga": 2.63, "Mn–Fe": 2.64, "Pt–Ga": 2.64}, "neighbours": {"Mn": "4 Fe (2 at 2.64 and 2 at 2.66 Å), 4 Pt at 2.65 Å and 4 Ga at 2.84 Å [cuboctahedron]", "Fe": "4 Ga (2 at 2.63 and 2 at 2.67 Å), 4 Mn (2 at 2.64 and 2 at 2.66 Å) and 4 Pt at 2.84 Å [cuboctahedron]", "Pt": "4 Ga (2 at 2.64 and 2 at 2.66 Å), 4 Mn at 2.65 Å and 4 Fe at 2.84 Å [cuboctahedron]", "Ga": "4 Fe (2 at 2.63 and 2 at 2.67 Å), 4 Pt (2 at 2.64 and 2 at 2.66 Å) and 4 Mn at 2.84 Å [cuboctahedron]"}, "lowest_mixture_of_other_formulas": [{"formula": "MnPtGa", "space_group": "P6_3/mmc", "share_of_atoms": 0.5, "formation_energy_eV_per_atom": -0.656, "structure_is_from": "the Materials Project"}, {"formula": "Fe3Ga", "space_group": "Pm-3m", "share_of_atoms": 0.333, "formation_energy_eV_per_atom": -0.126, "structure_is_from": "the Materials Project"}, {"formula": "MnPt", "space_group": "P4/mmm", "share_of_atoms": 0.167, "formation_energy_eV_per_atom": -0.76, "structure_is_from": "the Materials Project"}], "energy_above_that_mixture_meV_per_atom": 128}, "notes_on_the_results": {"notes": ["The crystal's structure is within 0.1 Å of space group I-4m2.", "The crystal's relaxation began in space group F-43m with 4 atoms in the primitive cell, and didn't keep that symmetry.", "The formation energy is relative to antiferromagnetic δ-Mn (lower in r²SCAN than its usual form), ferromagnetic bcc Fe, fcc Pt and α-Ga."]}, "run_times": {"relaxation_and_ground_state": ["The learned potential PET-OMat, first guess at the structure, which DFT may not use (4 atoms): 6 s on 4 vCPUs (Intel Xeon).", "r²SCAN single point, 6 runs (spin-polarised): from 9 s (4 atoms, 6×6×6 k-mesh) to 2.0 min (8 atoms, 512 k-points, light settings) on 4 vCPUs (Intel Xeon), summing to 4.3 min.", "r²SCAN relaxation (4 atoms, 9×9×9 k-mesh, spin-polarised, 5 steps): 62 s on 4 vCPUs (Intel Xeon).", "r²SCAN relaxation (4 atoms, 16×16×16 k-mesh, spin-polarised, 4 steps): 50 s on 16 vCPUs (Intel Xeon).", "r²SCAN single point, 5 runs (8 atoms, 512 k-points, spin-polarised, light settings): 15 to 34 s each on 4 vCPUs (Intel Xeon), summing to 1.8 min.", "r²SCAN single point, 5 runs (spin-polarised): from 12 s to 55 s (both of those: 16 atoms, 256 k-points, light settings) on 16 vCPUs (Intel Xeon), summing to 2.2 min.", "r²SCAN relaxation, 8 runs (spin-polarised): from 16 s (8 atoms, 336 k-points, 5 steps) to 3.1 min (16 atoms, 200 k-points, 10 steps) on 16 vCPUs, summing to 6.7 min.", "r²SCAN single point with band energies (8 atoms, 720 k-points, bands at 312 k-points, spin-polarised): 39 s on 16 vCPUs (Intel Xeon).", "r²SCAN single point with density of states (8 atoms, 245 k-points, 1,960-point k-mesh for the density of states, spin-polarised): 17 s on 16 vCPUs (Intel Xeon).", "r²SCAN+SOC single point with density of states (8 atoms, 245 k-points, 1,960-point k-mesh for the density of states): 2.3 min on 16 vCPUs (Intel Xeon).", "Together these used 3.9 vCPU-hours."]}}